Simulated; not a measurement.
{"formula": "PdAg2", "space_group": "C2/m", "property": "orbital make-up of the electronic states", "method": {"name": "r²SCAN, with Löwdin's projections of the states", "program": "our DFT code", "known_error": "In our tests on 61 crystals, our DFT code and VASP agreed within 0.05 eV on a centre and 1 point on a share nine times in ten, but another choice of orbitals often changes a share by 10 to 60% of itself, and typically moves a centre by 0.1 eV, or by 0.3 for an early metal's d and 0.7 for a metal's p."}, "notes": ["Our DFT code projects the states on free atoms' orbitals, made orthogonal by Löwdin's method, and our own script averages over energy, so counts and shares are approximate.", "A shell's centre is the mean energy of the middle 80% of its filled states, over all its element's atoms, and its marks are the means around their 10% and 90% points. Its count includes its share of the bonds, so a formally empty shell has one too.", "Energies are from the Fermi level, and states are counted down to −12 eV. A shell may have gaps between its marks, so its centre is a mean and needn't be a level. Weight in a distant band can pull a mark far out, and the centre too.", "Densities of states are of both spins, and are converged to about 5%, except beside narrow peaks and in dips. Those at the Fermi level are averaged over about 0.1 eV, so beside a steep edge they take in its tail."], "caution": "Some of these results are doubtful; see the notes after them.", "values": {"filled_shells": {"Pd 4d": {"electrons_per_atom": 9.5, "centre_eV": -2.13, "lower_mark_eV": -4.5, "upper_mark_eV": -0.9}, "Ag 4d": {"electrons_per_atom": 9.9, "centre_eV": -4.58, "lower_mark_eV": -5.9, "upper_mark_eV": -2.9}}, "states_at_the_fermi_level_per_eV_per_atom": 0.29, "mean_states_per_eV_per_atom_in_ranges_from_the_fermi_level": {"−1.5 to 0 eV": 0.95, "−0.3 to 0 eV": 0.3, "0 to 0.3 eV": 0.29, "0 to 1.5 eV": 0.27}, "shares_at_the_fermi_level_percent": {"Pd 4d": 39, "Ag 4d": 9, "the rest": 51}, "states_at_the_fermi_level_per_eV_per_atom_of_its_element": {"Pd 4d": 0.34, "Ag 4d": 0.04}}, "structure": {"cell": {"a": 12.428, "b": 2.844, "c": 5.71, "beta": 103.27}, "sites": [["Pd", "4i", 0.1686, 0, 0.0824], ["Ag", "4i", 0.1677, 0, 0.5874], ["Ag", "4i", 0.4984, 0, 0.7541]], "relaxed_in": "r²SCAN", "starting_structure": "a calculated one from the Alexandria database"}, "ground_state": {"method": "r²SCAN", "program": "our DFT code", "energy_above_hull_meV_per_atom": 7, "magnetic_order": "none"}, "notes_on_the_results": {"notes": ["Within 1.5 eV of the Fermi level the density of states, per eV and atom and averaged over about 0.1 eV, is highest (1.78) at −1.15 eV. Within 1.5 eV of the Fermi level it is lowest (0.26) at +0.80 eV.", "The rest of the states lies in shells that aren't named, such as most elements' outer s, or in no orbital, as between the atoms. At the Fermi level it is so large that the named shells are a poor description. Most metals' empty p shells aren't projected on, so their neighbours' counts and shares take in part of that weight."]}, "run_times": {"this_property": ["Our DFT code, r²SCAN single point with density of states (6 atoms, 1,183 k-points, 6,912-point k-mesh for the density of states): 36 s on 16 vCPUs (AMD EPYC)."]}}